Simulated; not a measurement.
{"formula": "MnSnGeO6", "space_group": "P4_2nm", "property": "phonon spectrum", "method": {"name": "harmonic phonons by finite displacements in r²SCAN+U", "program": "The DFT code for the forces and phonopy 4.13 for the interpolation, with our own scripts for the force constants and sums", "known_error": "In our tests of r²SCAN on magnetic insulators, mostly with a U, the highest optical frequency at Γ, without any longitudinal shift, was typically 1% from the measured one and at worst 35% (17 crystals), and the entropy, which lacks the spins' part, up to 22% too low (4)."}, "notes": ["The force constants are from frozen waves at 6 distinct wavevectors, on a superlattice that is at least 9 Å across.", "The LO–TO splitting is from Born charges and ε∞ found by perturbation theory with PBEsol+U, on the crystal as relaxed in PBEsol+U, with a U of 3.9 eV on Mn, so the longitudinal modes and the highest frequency are less sure than the rest.", "On a superlattice under 10 Å across the displacements may be off by 5% or more, since it has few of the long waves on which they rest.", "The sums over the modes are given whether or not the crystal survives to each temperature, and leave out anharmonicity, thermal expansion and the spins' part.", "An instability between the calculated wavevectors could be missed, as could a weak one to a uniform strain.", "The Debye temperature is that of a Debye spectrum with the same mean frequency, and can lie far from the usual one, which rests on the sound waves.", "The dispersion's lines are in the reciprocal axes of the conventional cell, and run from Γ up to the wave that doubles the primitive cell. A point with * is interpolated, which is least sure for the lowest branches, and can make a real mode imaginary. At ζ = 0 the longitudinal modes have their shift for that direction. On a superlattice under 10 Å across, a low mode with * can be off by half or more, as one was in our test of HfVGe.", "The values leave out spin–orbit coupling.", "The remaining notes are on the crystal's structure and ground state.", "In our tests on oxides, the gap in r²SCAN with a U missed measured ones by 0.5 eV on average, and was about as often too wide as too narrow.", "r²SCAN+U can choose the wrong magnetic order, or give one to a crystal that really has none."], "values": {"has_imaginary_modes": false, "highest_frequency_cm-1": 812, "optical_frequencies_at_gamma_cm-1": [122, 122, 129, 168, 168, 184, 219, 219, 221, 264, 277, 277, 286, 300, 300, 301, 301, 313, 332, 339, 339, 343, 360, 360, 383, 404, 424, 482, 482, 486, 516, 516, 535, 535, 557, 582, 583, 583, 608, 608, 616, 627, 646, 646, 655, 673, 705, 728, 750, 791, 811], "frequencies_at_zone_boundary_cm-1": {"Z": [75, 75, 85, 85, 159, 159, 167, 167, 175, 175, 220, 220, 254, 254, 273, 273, 293, 293, 306, 306, 311, 311, 342, 342, 365, 365, 385, 385, 416, 416, 475, 475, 517, 517, 537, 537, 569, 569, 580, 580, 613, 613, 622, 622, 644, 644, 659, 659, 715, 715, 737, 737, 804, 804], "A": [109, 109, 128, 128, 172, 172, 194, 195, 245, 245, 255, 256, 256, 258, 259, 263, 274, 274, 289, 289, 297, 300, 306, 312, 373, 373, 395, 400, 415, 415, 478, 478, 512, 517, 517, 531, 552, 552, 552, 557, 565, 570, 590, 590, 617, 617, 650, 650, 731, 737, 752, 754, 802, 809], "M": [111, 111, 122, 122, 150, 150, 197, 197, 212, 212, 238, 238, 261, 261, 285, 285, 298, 298, 309, 309, 310, 310, 317, 317, 368, 368, 378, 378, 405, 405, 481, 481, 515, 515, 524, 524, 556, 556, 557, 557, 562, 562, 598, 598, 606, 606, 652, 652, 736, 736, 752, 752, 805, 805], "X": [136, 136, 151, 151, 180, 180, 188, 188, 198, 198, 215, 215, 243, 243, 259, 259, 275, 275, 312, 312, 324, 324, 345, 345, 360, 360, 382, 382, 412, 412, 489, 489, 508, 508, 528, 528, 539, 539, 562, 562, 594, 594, 621, 621, 661, 661, 672, 672, 715, 715, 756, 756, 808, 808], "R": [145, 145, 156, 156, 174, 174, 184, 184, 203, 203, 221, 221, 256, 256, 265, 265, 281, 281, 292, 292, 304, 304, 328, 328, 374, 374, 380, 380, 422, 422, 482, 482, 511, 511, 524, 524, 537, 537, 569, 569, 591, 591, 630, 630, 660, 660, 665, 665, 713, 713, 765, 765, 802, 802]}, "dispersion_cm-1": {"(ζ, 0, 0)": {"ζ = 0": [0, 0, 0, 122, 122, 129, 168, 169, 184, 219, 221, 224, 264, 277, 286, 294, 300, 301, 301, 312, 313, 332, 339, 343, 347, 360, 383, 404, 408, 424, 482, 486, 496, 516, 523, 535, 557, 562, 582, 583, 583, 608, 609, 616, 627, 646, 655, 673, 705, 728, 748, 750, 791, 811], "ζ = 1/4*": [80, 103, 120, 133, 142, 161, 167, 181, 186, 208, 209, 226, 255, 260, 269, 284, 289, 294, 299, 313, 330, 332, 338, 346, 351, 361, 386, 388, 412, 416, 489, 492, 505, 516, 519, 534, 542, 545, 563, 578, 586, 593, 623, 625, 634, 656, 666, 681, 703, 733, 738, 760, 797, 811], "ζ = 1/2": [136, 136, 151, 151, 180, 180, 188, 188, 198, 198, 215, 215, 243, 243, 259, 259, 275, 275, 312, 312, 324, 324, 345, 345, 360, 360, 382, 382, 412, 412, 489, 489, 508, 508, 528, 528, 539, 539, 562, 562, 594, 594, 621, 621, 661, 661, 672, 672, 715, 715, 756, 756, 808, 808]}, "(ζ, ζ, 0)": {"ζ = 0": [0, 0, 0, 122, 122, 129, 168, 169, 184, 219, 221, 224, 264, 277, 286, 294, 300, 301, 301, 312, 313, 332, 339, 343, 347, 360, 383, 404, 408, 424, 482, 486, 496, 516, 523, 535, 557, 562, 582, 583, 583, 608, 609, 616, 627, 646, 655, 673, 705, 728, 748, 750, 791, 811], "ζ = 1/4*": [83, 106, 117, 152, 157, 180, 186, 194, 196, 203, 222, 228, 230, 253, 261, 285, 296, 297, 304, 304, 319, 330, 341, 346, 347, 362, 385, 387, 406, 412, 490, 495, 498, 515, 520, 528, 541, 548, 555, 572, 592, 598, 603, 606, 639, 649, 655, 675, 706, 733, 739, 770, 801, 811], "ζ = 1/2": [111, 111, 122, 122, 150, 150, 197, 197, 212, 212, 238, 238, 261, 261, 285, 285, 298, 298, 309, 309, 310, 310, 317, 317, 368, 368, 378, 378, 405, 405, 481, 481, 515, 515, 524, 524, 556, 556, 557, 557, 562, 562, 598, 598, 606, 606, 652, 652, 736, 736, 752, 752, 805, 805]}, "(0, 0, ζ)": {"ζ = 0": [0, 0, 0, 122, 122, 129, 168, 168, 184, 219, 219, 221, 264, 277, 277, 286, 300, 300, 301, 301, 314, 332, 339, 339, 343, 360, 360, 387, 404, 424, 482, 482, 516, 516, 535, 535, 557, 577, 583, 583, 608, 608, 615, 627, 646, 646, 655, 673, 687, 705, 728, 750, 793, 811], "ζ = 1/4*": [42, 42, 83, 110, 110, 140, 172, 172, 194, 200, 220, 220, 250, 275, 275, 284, 293, 295, 295, 305, 305, 334, 341, 341, 360, 362, 362, 391, 408, 422, 478, 478, 517, 517, 535, 535, 561, 575, 581, 581, 611, 611, 618, 625, 645, 645, 655, 667, 700, 713, 731, 745, 797, 809], "ζ = 1/2": [75, 75, 85, 85, 159, 159, 167, 167, 175, 175, 220, 220, 254, 254, 273, 273, 293, 293, 306, 306, 311, 311, 342, 342, 365, 365, 385, 385, 416, 416, 475, 475, 517, 517, 537, 537, 569, 569, 580, 580, 613, 613, 622, 622, 644, 644, 659, 659, 715, 715, 737, 737, 804, 804]}}, "density_of_states": {"bin_width_cm-1": 50, "percent_of_modes": [0, 1, 6, 9, 8, 11, 10, 7, 4, 4, 10, 8, 7, 4, 5, 3, 3]}, "mean_frequency_cm-1": 421, "mean_frequency_by_element_cm-1": {"Mn": 342, "Sn": 217, "Ge": 268, "O": 494}, "debye_temperature_of_the_mean_frequency_K": 808, "widest_gap_cm-1": 51, "branch_groups": [{"branches": 30, "range_cm-1": [0, 424], "kinetic_energy_percent": {"O": 45, "Sn": 19, "Ge": 19, "Mn": 17}}, {"branches": 22, "range_cm-1": [475, 770], "kinetic_energy_percent": {"O": 93}}, {"branches": 2, "range_cm-1": [791, 812], "kinetic_energy_percent": {"O": 97}}], "zero_point_energy_meV_per_atom": 78.3, "vibrational_free_energy_meV_per_atom": {"50 K": 78, "100 K": 78, "200 K": 72, "298 K": 60, "600 K": -11, "1000 K": -159}, "vibrational_entropy_J_per_K_mol_atoms": {"50 K": 0.4, "100 K": 2.6, "200 K": 8.8, "298 K": 15.0, "600 K": 29.3, "1000 K": 41.3}, "isochoric_heat_capacity_J_per_K_mol_atoms": {"50 K": 1.3, "100 K": 5.5, "200 K": 13.0, "298 K": 17.6, "600 K": 22.6, "1000 K": 24.0}, "isochoric_specific_heat_at_298_K_J_per_g_K": 0.463, "mean_on_site_force_constant_N_per_m": {"Mn": 440, "Sn": 450, "Ge": 371, "O": 262}, "rms_displacement_along_one_axis_at_298_K_Å": {"Mn": 0.05, "Sn": 0.052, "Ge": 0.052, "O": 0.068}, "rms_displacement_along_one_axis_at_0_K_Å": {"Mn": 0.033, "Sn": 0.029, "Ge": 0.032, "O": 0.051}, "rms_displacement_by_axis_at_298_K_Å": {"Mn": {"c": 0.046, "perpendicular to c": 0.051}, "Sn": {"c": 0.046, "perpendicular to c": 0.054}, "Ge": {"c": 0.047, "perpendicular to c": 0.055}, "O": {"c": 0.059, "perpendicular to c": 0.072}}}, "structure": {"cell": {"a": 4.526, "c": 8.97}, "sites": [["Mn", "2a", 0, 0, 0], ["Sn", "2a", 0, 0, 0.3329], ["Ge", "2a", 0, 0, 0.6657], ["O", "4c", 0.1815, 0.1815, 0.8316], ["O", "4c", 0.2003, 0.2003, 0.5096], ["O", "4c", 0.2014, 0.2014, 0.1571]], "relaxed_in": "r²SCAN+U (U = 1.7 eV on Mn)", "starting_structure": "a calculated one from the Alexandria database"}, "ground_state": {"method": "r²SCAN+U", "program": "dft", "energy_above_hull_meV_per_atom": 42, "magnetic_order": "ferromagnetic"}, "notes_on_the_results": {"notes": ["The optical frequencies at Γ are without the shift of the longitudinal modes, which takes none above the highest.", "The zone's boundary is listed only where a wave doubles the cell. The softest mode there has 45% of its kinetic energy on Sn, 21% on O, 21% on Ge and 13% on Mn, and moves the atoms mostly perpendicular to c. Sn moves furthest.", "The forces are those of its calculated ferromagnetic order at 0 K."]}, "run_times": {"this_property": ["r²SCAN+U single point (18 atoms, 128 k-points, spin-polarised): 49 s on 4 vCPUs (AMD EPYC).", "r²SCAN+U single point, 73 runs (spin-polarised): from 20 s (18 atoms, 128 k-points) to 1.8 min (36 atoms, 64 k-points) on 16 vCPUs, summing to 58 min.", "PBEsol+U single point, 3 runs (18 atoms, spin-polarised): from 16 s (75 k-points) to 34 s (256 k-points) on 4 vCPUs (AMD EPYC), summing to 77 s.", "PBEsol+U relaxation (18 atoms, 100 k-points, spin-polarised, 6 steps): 17 s on 16 vCPUs (AMD EPYC).", "PBEsol+U single point with band energies (18 atoms, 192 k-points, bands at 73 k-points, spin-polarised): 18 s on 16 vCPUs (AMD EPYC).", "PBEsol+U single point with band energies (18 atoms, 192 k-points, bands at 6 k-points, spin-polarised): 33 s on 4 vCPUs (AMD EPYC).", "PBEsol+U DFPT permittivity and Born charges with their ground state (18 atoms, 128 k-points, further k-points of its own for the field's response, spin-polarised): 80 s on 16 vCPUs (AMD EPYC).", "phonopy, phonon spectrum and thermal properties from given force constants (18 atoms): 3 s on 4 vCPUs (AMD EPYC).", "phonopy, phonon density of states from given force constants (18 atoms): 2 s on 4 vCPUs (AMD EPYC).", "phonopy, phonon dispersion from given force constants (18 atoms): 1 s on 4 vCPUs (AMD EPYC).", "Together these used 16 vCPU-hours."]}}